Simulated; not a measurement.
{"material": "amorphous Y₀.₈Zr₀.₂O₁.₆ on GaN", "family": "amorphous insulators on GaN and silicon carbide", "design": {"channel": "GaN", "host": "Y", "guest": "Zr", "share": 0.2, "nitrogen": 0}, "what": "one periodic stack of partly crystallised Y₀.₈Zr₀.₂O₁.₆ and GaN(0001), with two interfaces", "formula": "Ga120Y32Zr8H18N120O73", "method": "Quenched from the melt with the learned potential PET-MAD, and partly relaxed in r²SCAN with the channel's inner planes held. The barriers use this stack's line-up, HSE06 edges for the channel, and dielectric-dependent PBE0 edges for the vibrating glass. The channel is two mirrored halves, whose backs are capped with hydrogen and face each other across a gap.", "check_against_measurements": {"summary": "Barriers for holes were compared with 18 photoemission values from three groups, mostly of simple oxides on GaN. A change of insulator within one group's values was 0.63 eV off, against 1.03 eV for predicting no change, but among the metal oxides alone it was hardly better than predicting no change. Barriers for electrons failed the same check (1.6 eV off, no better than no change), and oxynitrides, the interface's own dipole and the other properties are unchecked.", "properties": {"barrier for holes": {"bar": "missed, with an error in a change of 0.63 eV, where 0.5 was allowed and predicting no change gives 1.03", "least_change_taken_as_resolved": "0.65 eV"}}, "failed": {"barrier for electrons": "an error in a change of 1.63 eV, against a bar of 0.50 and 1.60 for predicting no change"}}, "known_limit": "Against 12 measured cases on GaN and SiC, ten of this method's conduction edges were within about 0.8 eV, as often high as low. MgO's was about 3 eV too low, and that of an oxide of Al and Ti 1.5 eV too high. So a change in the barrier for electrons between insulators was no better than predicting none.", "caveats": ["By our own rule, a cell is partly crystallised if its cations' strongest Bragg peak is over half a perfect crystal's. Glassy ones have 0.15 to 0.4 of it, and some lie between.", "The hybrid's gaps of these glasses can miss those of real films by about 2 eV either way. Silica's is 9.9 eV against a measured 8.9 (Afanas'ev and Stesmans, 2000), and MgO's barriers on GaN are 2.3 eV for holes and 0.1 for electrons, against a measured 1.2 and 2.8 (Supardan and colleagues, 2019)."], "quench_ps": 13.8, "partly_crystallised": true, "strongest_bragg_peak_of_the_cations": 0.541, "barriers_ev": {"electrons": 1.319, "holes": 1.131}, "r2scan_gap_at_one_k_point_ev": 2.148, "largest_force_left_ev_angstrom": 0.057, "structure_from_learned_potential": {"lattice_angstrom": [[9.567, 5.524, 0.0], [-9.567, 5.524, 0.0], [0.0, 0.0, 45.918]], "sites_fractional": [["Ga", 0.0043, 0.5162, 0.6109], ["Ga", 0.1763, 0.8388, 0.6001], ["Ga", 0.9997, 0.996, 0.6101], ["Ga", 0.1727, 0.35, 0.6124], ["Ga", 0.3481, 0.6728, 0.6114], ["Ga", 0.3282, 0.1744, 0.6125], ["Ga", 0.5036, 0.5023, 0.6114], ["Ga", 0.6667, 0.8489, 0.6136], ["Ga", 0.5051, 0.0064, 0.6107], ["Ga", 0.659, 0.3275, 0.6123], ["Ga", 0.8258, 0.665, 0.6122], ["Ga", 0.8533, 0.1815, 0.6105], ["N", 0.1786, 0.6722, 0.596], ["N", 0.3385, 0.0115, 0.5966], ["N", 0.1611, 0.1726, 0.598], ["N", 0.3396, 0.5042, 0.5965], ["N", 0.5038, 0.8424, 0.596], ["N", 0.4976, 0.3321, 0.5966], ["N", 0.6675, 0.6778, 0.5984], ["N", 0.8392, 0.0065, 0.5971], ["N", 0.6768, 0.1711, 0.5977], ["N", 0.8282, 0.4998, 0.5982], ["N", 0.0012, 0.8288, 0.5968], ["N", 0.0108, 0.3528, 0.5964], ["Ga", 0.1682, 0.6639, 0.5532], ["Ga", 0.3376, 0.005, 0.5533], ["Ga", 0.1661, 0.1683, 0.5551], ["Ga", 0.3341, 0.4999, 0.5545], ["Ga", 0.501, 0.8342, 0.5544], ["Ga", 0.5, 0.3335, 0.5547], ["Ga", 0.6659, 0.6685, 0.5555], ["Ga", 0.8329, 0.0004, 0.5548], ["Ga", 0.6688, 0.1679, 0.555], ["Ga", 0.8319, 0.4993, 0.5552], ["Ga", 0.9972, 0.8323, 0.5533], ["Ga", 0.0018, 0.3355, 0.5544], ["N", 0.0, 0.5, 0.5405], ["N", 0.1667, 0.8333, 0.5405], ["N", 0.0, 0.0, 0.5405], ["N", 0.1667, 0.3333, 0.5405], ["N", 0.3333, 0.6667, 0.5405], ["N", 0.3333, 0.1667, 0.5405], ["N", 0.5, 0.5, 0.5405], ["N", 0.6667, 0.8333, 0.5405], ["N", 0.5, 0.0, 0.5405], ["N", 0.6667, 0.3333, 0.5405], ["N", 0.8333, 0.6667, 0.5405], ["N", 0.8333, 0.1667, 0.5405], ["Ga", 0.0, 0.5, 0.4979], ["Ga", 0.1667, 0.8333, 0.4979], ["Ga", 0.0, 0.0, 0.4979], ["Ga", 0.1667, 0.3333, 0.4979], ["Ga", 0.3333, 0.6667, 0.4979], ["Ga", 0.3333, 0.1667, 0.4979], ["Ga", 0.5, 0.5, 0.4979], ["Ga", 0.6667, 0.8333, 0.4979], ["Ga", 0.5, 0.0, 0.4979], ["Ga", 0.6667, 0.3333, 0.4979], ["Ga", 0.8333, 0.6667, 0.4979], ["Ga", 0.8333, 0.1667, 0.4979], ["N", 0.1667, 0.6667, 0.484], ["N", 0.3333, 1.0, 0.484], ["N", 0.1667, 0.1667, 0.484], ["N", 0.3333, 0.5, 0.484], ["N", 0.5, 0.8333, 0.484], ["N", 0.5, 0.3333, 0.484], ["N", 0.6667, 0.6667, 0.484], ["N", 0.8333, 1.0, 0.484], ["N", 0.6667, 0.1667, 0.484], ["N", 0.8333, 0.5, 0.484], ["N", 0.0, 0.8333, 0.484], ["N", 1.0, 0.3333, 0.484], ["Ga", 0.1667, 0.6667, 0.4414], ["Ga", 0.3333, 1.0, 0.4414], ["Ga", 0.1667, 0.1667, 0.4414], ["Ga", 0.3333, 0.5, 0.4414], ["Ga", 0.5, 0.8333, 0.4414], ["Ga", 0.5, 0.3333, 0.4414], ["Ga", 0.6667, 0.6667, 0.4414], ["Ga", 0.8333, 1.0, 0.4414], ["Ga", 0.6667, 0.1667, 0.4414], ["Ga", 0.8333, 0.5, 0.4414], ["Ga", 0.0, 0.8333, 0.4414], ["Ga", 1.0, 0.3333, 0.4414], ["N", 0.0, 0.5, 0.4274], ["N", 0.1667, 0.8333, 0.4274], ["N", 0.0, 0.0, 0.4274], ["N", 0.1667, 0.3333, 0.4274], ["N", 0.3333, 0.6667, 0.4274], ["N", 0.3333, 0.1667, 0.4274], ["N", 0.5, 0.5, 0.4274], ["N", 0.6667, 0.8333, 0.4274], ["N", 0.5, 0.0, 0.4274], ["N", 0.6667, 0.3333, 0.4274], ["N", 0.8333, 0.6667, 0.4274], ["N", 0.8333, 0.1667, 0.4274], ["Ga", 0.0, 0.5, 0.3848], ["Ga", 0.1667, 0.8333, 0.3848], ["Ga", 0.0, 0.0, 0.3848], ["Ga", 0.1667, 0.3333, 0.3848], ["Ga", 0.3333, 0.6667, 0.3848], ["Ga", 0.3333, 0.1667, 0.3848], ["Ga", 0.5, 0.5, 0.3848], ["Ga", 0.6667, 0.8333, 0.3848], ["Ga", 0.5, 0.0, 0.3848], ["Ga", 0.6667, 0.3333, 0.3848], ["Ga", 0.8333, 0.6667, 0.3848], ["Ga", 0.8333, 0.1667, 0.3848], ["N", 0.1667, 0.6667, 0.3709], ["N", 0.3333, 1.0, 0.3709], ["N", 0.1667, 0.1667, 0.3709], ["N", 0.3333, 0.5, 0.3709], ["N", 0.5, 0.8333, 0.3709], ["N", 0.5, 0.3333, 0.3709], ["N", 0.6667, 0.6667, 0.3709], ["N", 0.8333, 1.0, 0.3709], ["N", 0.6667, 0.1667, 0.3709], ["N", 0.8333, 0.5, 0.3709], ["N", 0.0, 0.8333, 0.3709], ["N", 1.0, 0.3333, 0.3709], ["H", 0.3333, 1.0, 0.3486], ["H", 0.1667, 0.1667, 0.3486], ["H", 0.3333, 0.5, 0.3486], ["H", 0.5, 0.8333, 0.3486], ["H", 0.6667, 0.6667, 0.3486], ["H", 0.6667, 0.1667, 0.3486], ["H", 0.8333, 0.5, 0.3486], ["H", 0.0, 0.8333, 0.3486], ["H", 1.0, 0.3333, 0.3486], ["Ga", 0.9934, 0.4984, 0.0022], ["Ga", 0.1637, 0.8307, 0.0013], ["Ga", 0.9952, 0.9941, 0.0011], ["Ga", 0.1633, 0.3306, 0.0073], ["Ga", 0.3286, 0.664, 0.9981], ["Ga", 0.3264, 0.1563, 0.9964], ["Ga", 0.4979, 0.4942, 0.9974], ["Ga", 0.6534, 0.8186, 0.9993], ["Ga", 0.4968, 0.9942, 0.9972], ["Ga", 0.665, 0.3304, 0.9991], ["Ga", 0.8332, 0.6692, 0.9999], ["Ga", 0.8278, 0.1559, 0.9996], ["N", 0.1643, 0.6633, 0.0143], ["N", 0.332, 0.9975, 0.0135], ["N", 0.1649, 0.1633, 0.0134], ["N", 0.3323, 0.498, 0.013], ["N", 0.4927, 0.8281, 0.0135], ["N", 0.4929, 0.3248, 0.0117], ["N", 0.6602, 0.6579, 0.0142], ["N", 0.8252, 0.9889, 0.0137], ["N", 0.6647, 0.1634, 0.013], ["N", 0.8261, 0.4978, 0.0146], ["N", 0.9991, 0.8322, 0.0153], ["N", 0.9945, 0.3279, 0.0143], ["Ga", 0.1674, 0.6669, 0.0566], ["Ga", 0.3341, 0.0002, 0.0558], ["Ga", 0.1673, 0.1644, 0.057], ["Ga", 0.336, 0.5024, 0.0567], ["Ga", 0.4993, 0.8335, 0.0559], ["Ga", 0.499, 0.3321, 0.0552], ["Ga", 0.6661, 0.6657, 0.0562], ["Ga", 0.8317, 0.998, 0.0562], ["Ga", 0.6658, 0.1661, 0.0557], ["Ga", 0.8313, 0.4998, 0.0567], ["Ga", 0.9997, 0.8325, 0.0571], ["Ga", 0.9975, 0.3324, 0.0574], ["N", 0.0, 0.5, 0.0705], ["N", 0.1667, 0.8333, 0.0705], ["N", 0.0, 0.0, 0.0705], ["N", 0.1667, 0.3333, 0.0705], ["N", 0.3333, 0.6667, 0.0705], ["N", 0.3333, 0.1667, 0.0705], ["N", 0.5, 0.5, 0.0705], ["N", 0.6667, 0.8333, 0.0705], ["N", 0.5, 0.0, 0.0705], ["N", 0.6667, 0.3333, 0.0705], ["N", 0.8333, 0.6667, 0.0705], ["N", 0.8333, 0.1667, 0.0705], ["Ga", 0.0, 0.5, 0.1131], ["Ga", 0.1667, 0.8333, 0.1131], ["Ga", 0.0, 0.0, 0.1131], ["Ga", 0.1667, 0.3333, 0.1131], ["Ga", 0.3333, 0.6667, 0.1131], ["Ga", 0.3333, 0.1667, 0.1131], ["Ga", 0.5, 0.5, 0.1131], ["Ga", 0.6667, 0.8333, 0.1131], ["Ga", 0.5, 0.0, 0.1131], ["Ga", 0.6667, 0.3333, 0.1131], ["Ga", 0.8333, 0.6667, 0.1131], ["Ga", 0.8333, 0.1667, 0.1131], ["N", 0.1667, 0.6667, 0.1271], ["N", 0.3333, 1.0, 0.1271], ["N", 0.1667, 0.1667, 0.1271], ["N", 0.3333, 0.5, 0.1271], ["N", 0.5, 0.8333, 0.1271], ["N", 0.5, 0.3333, 0.1271], ["N", 0.6667, 0.6667, 0.1271], ["N", 0.8333, 1.0, 0.1271], ["N", 0.6667, 0.1667, 0.1271], ["N", 0.8333, 0.5, 0.1271], ["N", 0.0, 0.8333, 0.1271], ["N", 1.0, 0.3333, 0.1271], ["Ga", 0.1667, 0.6667, 0.1697], ["Ga", 0.3333, 1.0, 0.1697], ["Ga", 0.1667, 0.1667, 0.1697], ["Ga", 0.3333, 0.5, 0.1697], ["Ga", 0.5, 0.8333, 0.1697], ["Ga", 0.5, 0.3333, 0.1697], ["Ga", 0.6667, 0.6667, 0.1697], ["Ga", 0.8333, 1.0, 0.1697], ["Ga", 0.6667, 0.1667, 0.1697], ["Ga", 0.8333, 0.5, 0.1697], ["Ga", 0.0, 0.8333, 0.1697], ["Ga", 1.0, 0.3333, 0.1697], ["N", 0.0, 0.5, 0.1836], ["N", 0.1667, 0.8333, 0.1836], ["N", 0.0, 0.0, 0.1836], ["N", 0.1667, 0.3333, 0.1836], ["N", 0.3333, 0.6667, 0.1836], ["N", 0.3333, 0.1667, 0.1836], ["N", 0.5, 0.5, 0.1836], ["N", 0.6667, 0.8333, 0.1836], ["N", 0.5, 0.0, 0.1836], ["N", 0.6667, 0.3333, 0.1836], ["N", 0.8333, 0.6667, 0.1836], ["N", 0.8333, 0.1667, 0.1836], ["Ga", 0.0, 0.5, 0.2262], ["Ga", 0.1667, 0.8333, 0.2262], ["Ga", 0.0, 0.0, 0.2262], ["Ga", 0.1667, 0.3333, 0.2262], ["Ga", 0.3333, 0.6667, 0.2262], ["Ga", 0.3333, 0.1667, 0.2262], ["Ga", 0.5, 0.5, 0.2262], ["Ga", 0.6667, 0.8333, 0.2262], ["Ga", 0.5, 0.0, 0.2262], ["Ga", 0.6667, 0.3333, 0.2262], ["Ga", 0.8333, 0.6667, 0.2262], ["Ga", 0.8333, 0.1667, 0.2262], ["N", 0.1667, 0.6667, 0.2402], ["N", 0.3333, 1.0, 0.2402], ["N", 0.1667, 0.1667, 0.2402], ["N", 0.3333, 0.5, 0.2402], ["N", 0.5, 0.8333, 0.2402], ["N", 0.5, 0.3333, 0.2402], ["N", 0.6667, 0.6667, 0.2402], ["N", 0.8333, 1.0, 0.2402], ["N", 0.6667, 0.1667, 0.2402], ["N", 0.8333, 0.5, 0.2402], ["N", 0.0, 0.8333, 0.2402], ["N", 1.0, 0.3333, 0.2402], ["H", 0.3333, 1.0, 0.2624], ["H", 0.1667, 0.1667, 0.2624], ["H", 0.3333, 0.5, 0.2624], ["H", 0.5, 0.8333, 0.2624], ["H", 0.6667, 0.6667, 0.2624], ["H", 0.6667, 0.1667, 0.2624], ["H", 0.8333, 0.5, 0.2624], ["H", 0.0, 0.8333, 0.2624], ["H", 1.0, 0.3333, 0.2624], ["O", 0.8421, 0.6975, 0.9608], ["Y", 0.7906, 0.9115, 0.8012], ["Y", 0.7376, 0.5467, 0.7989], ["O", 0.9782, 0.4967, 0.9631], ["Zr", 0.452, 0.2199, 0.7985], ["O", 0.8262, 0.191, 0.7423], ["Y", 0.0733, 0.3836, 0.8711], ["O", 0.6834, 0.9104, 0.652], ["O", 0.9931, 0.9531, 0.6499], ["O", 0.8081, 0.3659, 0.6929], ["O", 0.761, 0.2003, 0.8481], ["O", 0.0703, 0.9149, 0.8475], ["O", 0.6401, 0.3327, 0.8215], ["Y", 0.7974, 0.8453, 0.6798], ["Zr", 0.1207, 0.9529, 0.9343], ["O", 0.1895, 0.0859, 0.8971], ["O", 0.2788, 0.1518, 0.6512], ["O", 0.1888, 0.7621, 0.8311], ["Y", 0.4565, 0.625, 0.9287], ["O", 0.815, 0.5139, 0.8996], ["O", 0.5579, 0.5314, 0.8947], ["Y", 0.7796, 0.3585, 0.7406], ["O", 0.6239, 0.6502, 0.6968], ["Y", 0.7009, 0.5354, 0.9353], ["O", 0.7916, 0.9096, 0.851], ["O", 0.4762, 0.3236, 0.7076], ["O", 0.5007, 0.0136, 0.6502], ["O", 0.1033, 0.2034, 0.8559], ["O", 0.9288, 0.8655, 0.9072], ["Y", 0.4991, 0.1563, 0.9334], ["O", 0.3191, 0.6549, 0.7897], ["O", 0.7653, 0.6272, 0.846], ["Y", 0.4196, 0.8345, 0.8235], ["O", 0.5024, 0.4104, 0.7764], ["O", 0.4871, 0.6718, 0.8405], ["O", 0.0151, 0.5417, 0.7297], ["O", 0.0272, 0.0248, 0.7902], ["Zr", 0.6419, 0.6962, 0.8662], ["O", 0.9118, 0.1715, 0.8004], ["Y", 0.3338, 0.3117, 0.8778], ["O", 0.1526, 0.8266, 0.9611], ["O", 0.9625, 0.7959, 0.7077], ["Y", 0.035, 0.4536, 0.6812], ["O", 0.2462, 0.6019, 0.696], ["O", 0.6392, 0.6818, 0.7921], ["O", 0.4638, 0.2096, 0.8833], ["O", 0.4793, 0.7968, 0.7291], ["O", 0.302, 0.1233, 0.9556], ["O", 0.898, 0.0562, 0.698], ["Y", 0.6145, 0.0039, 0.7488], ["O", 0.6232, 0.2891, 0.6517], ["Y", 0.0877, 0.1637, 0.6707], ["Y", 0.6946, 0.3429, 0.8691], ["Y", 0.8099, 0.9459, 0.9376], ["O", 0.9436, 0.722, 0.7871], ["Zr", 0.114, 0.2239, 0.8102], ["O", 0.2775, 0.4585, 0.8937], ["O", 0.3421, 0.3006, 0.8255], ["O", 0.6696, 0.3361, 0.9573], ["O", 0.4024, 0.681, 0.649], ["O", 0.4979, 0.491, 0.957], ["O", 0.7636, 0.559, 0.7445], ["O", 0.4982, 0.0008, 0.9578], ["Y", 0.4204, 0.8327, 0.6825], ["O", 0.5582, 0.0621, 0.7064], ["O", 0.7644, 0.9099, 0.7521], ["O", 0.8424, 0.1443, 0.9601], ["Y", 0.6719, 0.4786, 0.6795], ["Y", 0.7171, 0.1455, 0.6725], ["Y", 0.3866, 0.5172, 0.6812], ["Y", 0.0574, 0.7945, 0.667], ["Y", 0.2932, 0.9793, 0.8677], ["O", 0.5106, 0.475, 0.6501], ["O", 0.3895, 0.5165, 0.7356], ["Y", 0.3976, 0.5176, 0.8039], ["O", 0.0058, 0.0002, 0.9607], ["O", 0.1631, 0.4272, 0.8244], ["Y", 0.1466, 0.909, 0.7994], ["O", 0.6042, 0.192, 0.7722], ["O", 0.9139, 0.2286, 0.6495], ["Zr", 0.7554, 0.2198, 0.8053], ["O", 0.8231, 0.6687, 0.6527], ["O", 0.179, 0.7844, 0.7608], ["O", 0.6833, 0.1945, 0.9051], ["O", 0.6262, 0.7925, 0.9598], ["Y", 0.6789, 0.0238, 0.8789], ["O", 0.962, 0.4963, 0.8486], ["O", 0.0323, 0.4652, 0.9084], ["Y", 0.9696, 0.1162, 0.7436], ["Y", 0.0827, 0.5618, 0.8086], ["Zr", 0.3437, 0.31, 0.7424], ["Y", 0.9732, 0.6794, 0.8698], ["Y", 0.1401, 0.6498, 0.9358], ["O", 0.1956, 0.3194, 0.7722], ["Y", 0.2657, 0.6445, 0.743], ["O", 0.0344, 0.59, 0.6489], ["O", 0.1555, 0.8137, 0.9017], ["O", 0.8936, 0.1038, 0.8988], ["Zr", 0.9872, 0.0088, 0.8746], ["O", 0.3644, 0.0317, 0.8192], ["O", 0.6257, 0.9821, 0.7994], ["Y", 0.86, 0.3173, 0.9348], ["O", 0.188, 0.3802, 0.6535], ["O", 0.4586, 0.9246, 0.8662], ["O", 0.1754, 0.2322, 0.7139], ["O", 0.3064, 0.1349, 0.7665], ["Y", 0.4183, 0.1286, 0.6804], ["O", 0.264, 0.8973, 0.6837], ["O", 0.3092, 0.6427, 0.9579], ["Y", 0.6118, 0.6745, 0.7436], ["O", 0.8714, 0.4194, 0.7866], ["O", 0.6279, 0.811, 0.9004], ["Zr", 0.9814, 0.6971, 0.7432]]}, "structure_after_r2scan": {"lattice_angstrom": [[9.567, 5.524, 0.0], [-9.567, 5.524, 0.0], [0.0, 0.0, 45.918]], "sites_fractional": [["Ga", 0.0038, 0.5141, 0.6108], ["Ga", 0.1781, 0.8398, 0.6008], ["Ga", 0.9999, 0.9948, 0.6106], ["Ga", 0.1725, 0.3482, 0.613], ["Ga", 0.3483, 0.6728, 0.6115], ["Ga", 0.3308, 0.1757, 0.6128], ["Ga", 0.5039, 0.5017, 0.6115], ["Ga", 0.668, 0.8464, 0.6141], ["Ga", 0.511, 0.0075, 0.6122], ["Ga", 0.6594, 0.3278, 0.6118], ["Ga", 0.8267, 0.6638, 0.6119], ["Ga", 0.8494, 0.1808, 0.612], ["N", 0.1783, 0.6721, 0.5963], ["N", 0.3421, 0.0116, 0.5976], ["N", 0.1619, 0.1716, 0.5984], ["N", 0.3387, 0.5035, 0.5968], ["N", 0.5058, 0.8422, 0.5965], ["N", 0.4977, 0.3332, 0.5962], ["N", 0.6685, 0.6768, 0.5983], ["N", 0.8396, 0.007, 0.5979], ["N", 0.6772, 0.1717, 0.5974], ["N", 0.8293, 0.4995, 0.5978], ["N", 0.0021, 0.8287, 0.5967], ["N", 0.0099, 0.3501, 0.5971], ["Ga", 0.1684, 0.6642, 0.5535], ["Ga", 0.3386, 0.0055, 0.554], ["Ga", 0.1661, 0.1683, 0.5554], ["Ga", 0.3339, 0.4996, 0.5548], ["Ga", 0.5015, 0.8346, 0.5548], ["Ga", 0.4998, 0.3337, 0.5546], ["Ga", 0.666, 0.6685, 0.5555], ["Ga", 0.8329, 0.0007, 0.5553], ["Ga", 0.6689, 0.1678, 0.5551], ["Ga", 0.8318, 0.4992, 0.5551], ["Ga", 0.9974, 0.8323, 0.5535], ["Ga", 0.0016, 0.335, 0.5549], ["N", 0.0, 0.5, 0.5405], ["N", 0.1667, 0.8333, 0.5405], ["N", 0.0, 0.0, 0.5405], ["N", 0.1667, 0.3333, 0.5405], ["N", 0.3333, 0.6667, 0.5405], ["N", 0.3333, 0.1667, 0.5405], ["N", 0.5, 0.5, 0.5405], ["N", 0.6667, 0.8333, 0.5405], ["N", 0.5, 0.0, 0.5405], ["N", 0.6667, 0.3333, 0.5405], ["N", 0.8333, 0.6667, 0.5405], ["N", 0.8333, 0.1667, 0.5405], ["Ga", 0.0, 0.5, 0.4979], ["Ga", 0.1667, 0.8333, 0.4979], ["Ga", 0.0, 0.0, 0.4979], ["Ga", 0.1667, 0.3333, 0.4979], ["Ga", 0.3333, 0.6667, 0.4979], ["Ga", 0.3333, 0.1667, 0.4979], ["Ga", 0.5, 0.5, 0.4979], ["Ga", 0.6667, 0.8333, 0.4979], ["Ga", 0.5, 0.0, 0.4979], ["Ga", 0.6667, 0.3333, 0.4979], ["Ga", 0.8333, 0.6667, 0.4979], ["Ga", 0.8333, 0.1667, 0.4979], ["N", 0.1667, 0.6667, 0.484], ["N", 0.3333, 1.0, 0.484], ["N", 0.1667, 0.1667, 0.484], ["N", 0.3333, 0.5, 0.484], ["N", 0.5, 0.8333, 0.484], ["N", 0.5, 0.3333, 0.484], ["N", 0.6667, 0.6667, 0.484], ["N", 0.8333, 1.0, 0.484], ["N", 0.6667, 0.1667, 0.484], ["N", 0.8333, 0.5, 0.484], ["N", 0.0, 0.8333, 0.484], ["N", 1.0, 0.3333, 0.484], ["Ga", 0.1667, 0.6667, 0.4414], ["Ga", 0.3333, 1.0, 0.4414], ["Ga", 0.1667, 0.1667, 0.4414], ["Ga", 0.3333, 0.5, 0.4414], ["Ga", 0.5, 0.8333, 0.4414], ["Ga", 0.5, 0.3333, 0.4414], ["Ga", 0.6667, 0.6667, 0.4414], ["Ga", 0.8333, 1.0, 0.4414], ["Ga", 0.6667, 0.1667, 0.4414], ["Ga", 0.8333, 0.5, 0.4414], ["Ga", 0.0, 0.8333, 0.4414], ["Ga", 1.0, 0.3333, 0.4414], ["N", 0.0, 0.5, 0.4274], ["N", 0.1667, 0.8333, 0.4274], ["N", 0.0, 0.0, 0.4274], ["N", 0.1667, 0.3333, 0.4274], ["N", 0.3333, 0.6667, 0.4274], ["N", 0.3333, 0.1667, 0.4274], ["N", 0.5, 0.5, 0.4274], ["N", 0.6667, 0.8333, 0.4274], ["N", 0.5, 0.0, 0.4274], ["N", 0.6667, 0.3333, 0.4274], ["N", 0.8333, 0.6667, 0.4274], ["N", 0.8333, 0.1667, 0.4274], ["Ga", 0.0, 0.5, 0.3848], ["Ga", 0.1667, 0.8333, 0.3848], ["Ga", 0.0, 0.0, 0.3848], ["Ga", 0.1667, 0.3333, 0.3848], ["Ga", 0.3333, 0.6667, 0.3848], ["Ga", 0.3333, 0.1667, 0.3848], ["Ga", 0.5, 0.5, 0.3848], ["Ga", 0.6667, 0.8333, 0.3848], ["Ga", 0.5, 0.0, 0.3848], ["Ga", 0.6667, 0.3333, 0.3848], ["Ga", 0.8333, 0.6667, 0.3848], ["Ga", 0.8333, 0.1667, 0.3848], ["N", 0.1667, 0.6667, 0.3709], ["N", 0.3333, 1.0, 0.3709], ["N", 0.1667, 0.1667, 0.3709], ["N", 0.3333, 0.5, 0.3709], ["N", 0.5, 0.8333, 0.3709], ["N", 0.5, 0.3333, 0.3709], ["N", 0.6667, 0.6667, 0.3709], ["N", 0.8333, 1.0, 0.3709], ["N", 0.6667, 0.1667, 0.3709], ["N", 0.8333, 0.5, 0.3709], ["N", 0.0, 0.8333, 0.3709], ["N", 1.0, 0.3333, 0.3709], ["H", 0.3333, 1.0, 0.3486], ["H", 0.1667, 0.1667, 0.3486], ["H", 0.3333, 0.5, 0.3486], ["H", 0.5, 0.8333, 0.3486], ["H", 0.6667, 0.6667, 0.3486], ["H", 0.6667, 0.1667, 0.3486], ["H", 0.8333, 0.5, 0.3486], ["H", 0.0, 0.8333, 0.3486], ["H", 1.0, 0.3333, 0.3486], ["Ga", 0.9931, 0.4978, 0.0021], ["Ga", 0.1636, 0.8293, 0.0012], ["Ga", 0.9962, 0.9936, 0.001], ["Ga", 0.1637, 0.3304, 0.0069], ["Ga", 0.3287, 0.6629, 0.9981], ["Ga", 0.327, 0.1555, 0.9964], ["Ga", 0.4986, 0.4939, 0.9978], ["Ga", 0.6529, 0.8182, 0.9995], ["Ga", 0.4966, 0.9937, 0.9975], ["Ga", 0.6649, 0.3291, 0.9992], ["Ga", 0.8322, 0.6691, 0.9999], ["Ga", 0.828, 0.1541, 0.9998], ["N", 0.1643, 0.6621, 0.0143], ["N", 0.3315, 0.9964, 0.0136], ["N", 0.1655, 0.1631, 0.0133], ["N", 0.3329, 0.4975, 0.0131], ["N", 0.4922, 0.8274, 0.0137], ["N", 0.4933, 0.324, 0.0119], ["N", 0.66, 0.6578, 0.0145], ["N", 0.826, 0.9876, 0.0139], ["N", 0.6652, 0.1627, 0.0132], ["N", 0.826, 0.4976, 0.0145], ["N", 0.9994, 0.8313, 0.0153], ["N", 0.9947, 0.3273, 0.0142], ["Ga", 0.1674, 0.6669, 0.0565], ["Ga", 0.3339, 1.0, 0.0558], ["Ga", 0.1674, 0.1645, 0.0568], ["Ga", 0.336, 0.5023, 0.0565], ["Ga", 0.4991, 0.8334, 0.0559], ["Ga", 0.499, 0.332, 0.0551], ["Ga", 0.6661, 0.6658, 0.0563], ["Ga", 0.8317, 0.9977, 0.0562], ["Ga", 0.6658, 0.166, 0.0557], ["Ga", 0.8312, 0.4999, 0.0565], ["Ga", 0.9997, 0.8324, 0.0569], ["Ga", 0.9976, 0.3324, 0.0572], ["N", 0.0, 0.5, 0.0705], ["N", 0.1667, 0.8333, 0.0705], ["N", 0.0, 0.0, 0.0705], ["N", 0.1667, 0.3333, 0.0705], ["N", 0.3333, 0.6667, 0.0705], ["N", 0.3333, 0.1667, 0.0705], ["N", 0.5, 0.5, 0.0705], ["N", 0.6667, 0.8333, 0.0705], ["N", 0.5, 0.0, 0.0705], ["N", 0.6667, 0.3333, 0.0705], ["N", 0.8333, 0.6667, 0.0705], ["N", 0.8333, 0.1667, 0.0705], ["Ga", 0.0, 0.5, 0.1131], ["Ga", 0.1667, 0.8333, 0.1131], ["Ga", 0.0, 0.0, 0.1131], ["Ga", 0.1667, 0.3333, 0.1131], ["Ga", 0.3333, 0.6667, 0.1131], ["Ga", 0.3333, 0.1667, 0.1131], ["Ga", 0.5, 0.5, 0.1131], ["Ga", 0.6667, 0.8333, 0.1131], ["Ga", 0.5, 0.0, 0.1131], ["Ga", 0.6667, 0.3333, 0.1131], ["Ga", 0.8333, 0.6667, 0.1131], ["Ga", 0.8333, 0.1667, 0.1131], ["N", 0.1667, 0.6667, 0.1271], ["N", 0.3333, 1.0, 0.1271], ["N", 0.1667, 0.1667, 0.1271], ["N", 0.3333, 0.5, 0.1271], ["N", 0.5, 0.8333, 0.1271], ["N", 0.5, 0.3333, 0.1271], ["N", 0.6667, 0.6667, 0.1271], ["N", 0.8333, 1.0, 0.1271], ["N", 0.6667, 0.1667, 0.1271], ["N", 0.8333, 0.5, 0.1271], ["N", 0.0, 0.8333, 0.1271], ["N", 1.0, 0.3333, 0.1271], ["Ga", 0.1667, 0.6667, 0.1697], ["Ga", 0.3333, 1.0, 0.1697], ["Ga", 0.1667, 0.1667, 0.1697], ["Ga", 0.3333, 0.5, 0.1697], ["Ga", 0.5, 0.8333, 0.1697], ["Ga", 0.5, 0.3333, 0.1697], ["Ga", 0.6667, 0.6667, 0.1697], ["Ga", 0.8333, 1.0, 0.1697], ["Ga", 0.6667, 0.1667, 0.1697], ["Ga", 0.8333, 0.5, 0.1697], ["Ga", 0.0, 0.8333, 0.1697], ["Ga", 1.0, 0.3333, 0.1697], ["N", 0.0, 0.5, 0.1836], ["N", 0.1667, 0.8333, 0.1836], ["N", 0.0, 0.0, 0.1836], ["N", 0.1667, 0.3333, 0.1836], ["N", 0.3333, 0.6667, 0.1836], ["N", 0.3333, 0.1667, 0.1836], ["N", 0.5, 0.5, 0.1836], ["N", 0.6667, 0.8333, 0.1836], ["N", 0.5, 0.0, 0.1836], ["N", 0.6667, 0.3333, 0.1836], ["N", 0.8333, 0.6667, 0.1836], ["N", 0.8333, 0.1667, 0.1836], ["Ga", 0.0, 0.5, 0.2262], ["Ga", 0.1667, 0.8333, 0.2262], ["Ga", 0.0, 0.0, 0.2262], ["Ga", 0.1667, 0.3333, 0.2262], ["Ga", 0.3333, 0.6667, 0.2262], ["Ga", 0.3333, 0.1667, 0.2262], ["Ga", 0.5, 0.5, 0.2262], ["Ga", 0.6667, 0.8333, 0.2262], ["Ga", 0.5, 0.0, 0.2262], ["Ga", 0.6667, 0.3333, 0.2262], ["Ga", 0.8333, 0.6667, 0.2262], ["Ga", 0.8333, 0.1667, 0.2262], ["N", 0.1667, 0.6667, 0.2402], ["N", 0.3333, 1.0, 0.2402], ["N", 0.1667, 0.1667, 0.2402], ["N", 0.3333, 0.5, 0.2402], ["N", 0.5, 0.8333, 0.2402], ["N", 0.5, 0.3333, 0.2402], ["N", 0.6667, 0.6667, 0.2402], ["N", 0.8333, 1.0, 0.2402], ["N", 0.6667, 0.1667, 0.2402], ["N", 0.8333, 0.5, 0.2402], ["N", 0.0, 0.8333, 0.2402], ["N", 1.0, 0.3333, 0.2402], ["H", 0.3333, 1.0, 0.2624], ["H", 0.1667, 0.1667, 0.2624], ["H", 0.3333, 0.5, 0.2624], ["H", 0.5, 0.8333, 0.2624], ["H", 0.6667, 0.6667, 0.2624], ["H", 0.6667, 0.1667, 0.2624], ["H", 0.8333, 0.5, 0.2624], ["H", 0.0, 0.8333, 0.2624], ["H", 1.0, 0.3333, 0.2624], ["O", 0.8351, 0.6972, 0.9611], ["Y", 0.787, 0.9028, 0.8016], ["Y", 0.7396, 0.5386, 0.7995], ["O", 0.9764, 0.4939, 0.9631], ["Zr", 0.4517, 0.2133, 0.7991], ["O", 0.8094, 0.1707, 0.7355], ["Y", 0.0719, 0.3764, 0.871], ["O", 0.6888, 0.8974, 0.6532], ["O", 0.9992, 0.9494, 0.6502], ["O", 0.8007, 0.3549, 0.6932], ["O", 0.7742, 0.1993, 0.8486], ["O", 0.0721, 0.9077, 0.8482], ["O", 0.6403, 0.3238, 0.8222], ["Y", 0.8012, 0.8314, 0.6799], ["Zr", 0.1232, 0.9492, 0.9343], ["O", 0.1913, 0.0829, 0.8971], ["O", 0.2867, 0.1567, 0.6517], ["O", 0.1909, 0.7556, 0.8323], ["Y", 0.458, 0.622, 0.9288], ["O", 0.8219, 0.5128, 0.9004], ["O", 0.5606, 0.528, 0.8956], ["Y", 0.7708, 0.3475, 0.7406], ["O", 0.6268, 0.6421, 0.6977], ["Y", 0.7022, 0.5311, 0.9352], ["O", 0.7928, 0.904, 0.8513], ["O", 0.4828, 0.3138, 0.709], ["O", 0.5246, 0.0158, 0.6517], ["O", 0.1004, 0.1956, 0.8553], ["O", 0.9325, 0.8601, 0.9075], ["Y", 0.5006, 0.1534, 0.9329], ["O", 0.3175, 0.6451, 0.7904], ["O", 0.7656, 0.6195, 0.8469], ["Y", 0.4172, 0.8225, 0.8246], ["O", 0.5019, 0.4025, 0.7766], ["O", 0.4865, 0.6623, 0.8412], ["O", 0.0103, 0.5259, 0.7311], ["O", 0.023, 0.0124, 0.7914], ["Zr", 0.6434, 0.6901, 0.8666], ["O", 0.9073, 0.1607, 0.796], ["Y", 0.3347, 0.3065, 0.8775], ["O", 0.1507, 0.8201, 0.9612], ["O", 0.966, 0.7823, 0.7079], ["Y", 0.0278, 0.4427, 0.6808], ["O", 0.2388, 0.5968, 0.6963], ["O", 0.642, 0.6736, 0.7926], ["O", 0.4675, 0.2081, 0.8837], ["O", 0.4752, 0.7825, 0.7298], ["O", 0.3041, 0.1198, 0.956], ["O", 0.8962, 0.0461, 0.6973], ["Y", 0.6026, 0.9885, 0.7501], ["O", 0.6121, 0.2951, 0.6502], ["Y", 0.0987, 0.1579, 0.6716], ["Y", 0.7024, 0.3419, 0.8694], ["Y", 0.8109, 0.938, 0.9378], ["O", 0.9549, 0.7003, 0.7894], ["Zr", 0.1101, 0.2168, 0.8097], ["O", 0.2778, 0.4529, 0.8931], ["O", 0.3411, 0.2932, 0.826], ["O", 0.6684, 0.3317, 0.9575], ["O", 0.398, 0.6812, 0.6494], ["O", 0.5001, 0.4902, 0.9576], ["O", 0.7661, 0.5538, 0.7466], ["O", 0.4978, 0.0001, 0.9584], ["Y", 0.4145, 0.829, 0.6834], ["O", 0.5454, 0.0434, 0.7079], ["O", 0.7596, 0.901, 0.7525], ["O", 0.843, 0.139, 0.9605], ["Y", 0.6706, 0.4719, 0.6791], ["Y", 0.7399, 0.1176, 0.6817], ["Y", 0.3882, 0.5215, 0.6809], ["Y", 0.0578, 0.7859, 0.6666], ["Y", 0.2964, 0.9761, 0.8678], ["O", 0.51, 0.4808, 0.6503], ["O", 0.3867, 0.5035, 0.7342], ["Y", 0.395, 0.5068, 0.8043], ["O", 0.0088, 0.9972, 0.9609], ["O", 0.1545, 0.416, 0.8239], ["Y", 0.1483, 0.9026, 0.7995], ["O", 0.6022, 0.1813, 0.7728], ["O", 0.9082, 0.2267, 0.6508], ["Zr", 0.7526, 0.2091, 0.806], ["O", 0.8234, 0.6641, 0.6523], ["O", 0.183, 0.7768, 0.76], ["O", 0.686, 0.1907, 0.905], ["O", 0.6239, 0.7922, 0.9603], ["Y", 0.6829, 0.0193, 0.8789], ["O", 0.9604, 0.4921, 0.8489], ["O", 0.0331, 0.4551, 0.9089], ["Y", 0.9605, 0.105, 0.7439], ["Y", 0.0784, 0.5569, 0.8085], ["Zr", 0.344, 0.2984, 0.7422], ["Y", 0.9773, 0.6781, 0.8695], ["Y", 0.1388, 0.6434, 0.9352], ["O", 0.2028, 0.3169, 0.7731], ["Y", 0.2628, 0.628, 0.7434], ["O", 0.0305, 0.5812, 0.6491], ["O", 0.1597, 0.8114, 0.9022], ["O", 0.8944, 0.0945, 0.8995], ["Zr", 0.9887, 0.0026, 0.8747], ["O", 0.364, 0.0254, 0.8198], ["O", 0.6234, 0.9731, 0.8011], ["Y", 0.8605, 0.3112, 0.9351], ["O", 0.1861, 0.373, 0.6544], ["O", 0.4621, 0.9214, 0.8668], ["O", 0.1682, 0.2108, 0.7161], ["O", 0.3036, 0.1259, 0.7678], ["Y", 0.4365, 0.1302, 0.6783], ["O", 0.2677, 0.8998, 0.679], ["O", 0.307, 0.6365, 0.958], ["Y", 0.6096, 0.6619, 0.7441], ["O", 0.8684, 0.4026, 0.7866], ["O", 0.6311, 0.8059, 0.9009], ["Zr", 0.984, 0.6843, 0.7438]]}, "definitions": "The barrier for holes is the channel's valence edge less the insulator's, and that for electrons is the insulator's conduction edge less the channel's. By our own rule, the glass's valence edge passes over one filled level for every 20 anions, which in oxides usually puts it 0.2 to 0.7 eV under the highest, and with nitrogen can put it further. Its conduction edge passes over up to as many empty levels that are spread over fewer than ten atoms.", "run_times": ["r²SCAN and HSE06 on the channel's crystal (4 atoms): 11 s on 16 vCPUs (Intel Xeon).", "melt, quench and vibrations of the glass with PET-MAD, 6 runs (104 atoms): 812 to 2,100 s each on 4 vCPUs (AMD EPYC, Intel Xeon).", "r²SCAN relaxation of the glass in the DFT code, 6 runs (104 atoms): 89 to 534 s each on 16 vCPUs (AMD EPYC).", "levels of the glass in the DFT code, once with HSE06 and twice with dielectric-dependent PBE0, 6 runs (104 atoms): 220 to 393 s each on 16 vCPUs (AMD EPYC).", "melt and quench of the insulator on the channel with PET-MAD, 10 runs (281 atoms): 945 to 1,858 s each on 16 vCPUs (AMD EPYC, Intel Xeon).", "r²SCAN relaxation of the stack in the DFT code, 10 runs (371 atoms): 319 to 731 s each on 16 vCPUs (AMD EPYC, Intel Xeon)."]}